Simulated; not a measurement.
{"formula": "LiCe(BH4)3Cl", "space_group": "I-43m", "property": "Bader charges", "method": {"name": "r²SCAN, with Bader's analysis of the density", "program": "our DFT code", "known_error": "In our tests on over 100 crystals, our DFT code's and VASP's mean charges of an element differed by 0.01 e in the median, and by about 0.3 e at most, in perchlorates, where our DFT code's match a calculation with all the electrons."}, "notes": ["Sites are numbered by element in the order of the structure's list, and are given only where an element's atoms differ by 0.05 e or more.", "A Bader charge is not an oxidation state: in a salt it's usually smaller, and in an alloy it also counts how the atoms share the space.", "Our own script averages the atoms' charges, and gives any maximum of the density on a bond between two like atoms of a non-metal or metalloid to those atoms.", "The remaining notes are on the crystal's structure and ground state.", "r²SCAN leaves the 4f electron of trivalent Ce at the Fermi level, which can make an insulator a metal. A partly filled 4f shell has several states in r²SCAN, and a calculation can end in one that is up to 0.1 eV per atom above the lowest.", "r²SCAN can choose the wrong magnetic order, or give one to a crystal that really has none."], "caution": "The crystal's structure or ground state is in some doubt; see the notes after the results.", "structure": {"cell": {"a": 11.734}, "sites": [["Li", "2a", 0, 0, 0], ["Li", "6b", 0, 0.5, 0.5], ["Ce", "8c", 0.1521, 0.1521, 0.1521], ["B", "24g", 0.1215, 0.1215, 0.3684], ["H", "24g", 0.1139, 0.1139, 0.4704], ["H", "24g", 0.194, 0.194, 0.3458], ["H", "48h", 0.0321, 0.1521, 0.3226], ["Cl", "8c", 0.3933, 0.3933, 0.3933]], "relaxed_in": "r²SCAN", "starting_structure": "a calculated one from the Open Quantum Materials Database"}, "values": {"mean_charges_e": {"Li": 0.9, "Ce": 2.02, "B": 1.77, "H": -0.62, "Cl": -0.79}, "charges_of_unlike_sites_e": {"Li1": 0.85, "Li2": 0.91, "H1": -0.65, "H2": -0.6, "H3": -0.62}, "mean_basin_volumes_Å3": {"Li": 3.6, "Ce": 19.3, "B": 4.0, "H": 11.1, "Cl": 30.7}}, "ground_state": {"method": "r²SCAN", "program": "our DFT code", "energy_above_hull_meV_per_atom": 27, "magnetic_order": "ferromagnetic", "kind_of_order_is_decided_in_this_method": false}, "notes_on_the_results": {"notes": ["The remaining notes are on the crystal's structure and ground state.", "The magnetic order is undecided, since the lowest states are too close to rank with confidence.", "Beside the open 4f shell of trivalent Ce, the gap in r²SCAN usually opens at the 4f levels, and one of this size was typically a third of HSE06's in our tests."]}, "run_times": {"this_property": ["Our DFT code, r²SCAN single point with Bader charges (72 atoms, 4×4×4 k-mesh, spin-polarised): 70 s on 16 vCPUs (Intel Xeon)."]}}